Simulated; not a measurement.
{"formula": "BiN2F5", "space_group": "Immm", "property": "relaxed structure and formation energy", "method": {"name": "r²SCAN+rVV10", "program": "dft", "known_error": "On crystals of molecules or chains in our tests, it missed measured formation enthalpies by 0.07 eV per atom and volumes by 3% on average; but in 131 F-rich crystals, r²SCAN+rVV10, mostly without a U, made every volume smaller than the measured one, by 6% on average. Its competing phases and elements may have used one too. Put on one zero, their energies agreed within 0.13 meV per atom in nine of ten, but about one magnetic run in fifty ended in another state."}, "notes": ["The values with spin–orbit coupling rest on a further run, with no atom moved. All the others leave it out. In our tests on four compounds of Pb, formation energies lay 0.12 eV per atom below measured enthalpies on average without the coupling, and 0.03 below with it.", "The hull is built from a list of measured and predicted phases of these elements, in the same method. Most of those were relaxed by a learned potential and then loosely by DFT, which in a few left the potential's cell as it was.", "Without spin–orbit coupling, which lowers free atoms of Tl, Pb, Bi and Po, the cohesive energy is too high.", "A label such as F1 counts that element's sites, in the structure's order.", "The formation energy is relative to rhombohedral Bi, N₂ molecules and F₂ molecules.", "Our list of phases has no other structure of this formula, so none was compared."], "caution": "Some of these results are doubtful; see the notes after them.", "structure": {"cell": {"a": 4.274, "b": 7.269, "c": 8.795}, "sites": [["Bi", "2a", 0, 0, 0], ["N", "4h", 0, 0.0752, 0.5], ["F", "2b", 0, 0.5, 0.5], ["F", "8l", 0, 0.1897, 0.1587]], "relaxed_in": "r²SCAN+rVV10", "before_relaxation": {"source": "a calculated one from the Alexandria database", "space_group": "P-1", "cell": {"a": 4.355, "b": 6.471, "c": 6.515, "alpha": 89.39, "beta": 71.03, "gamma": 71.49}, "sites": [["Bi", "1a", 0, 0, 0], ["N", "2i", 0.1371, 0.4926, 0.4575], ["F", "1d", 0.5, 0, 0], ["F", "2i", 0.1598, 0.6713, 0.9856], ["F", "2i", 0.1674, 0.9814, 0.6724]]}}, "values": {"formation_energy_eV_per_atom": -1.472, "energy_above_hull_meV_per_atom": 62, "cohesive_energy_eV_per_atom": 3.54, "band_gap_eV": 3.11, "gap_is_direct": false, "least_direct_gap_eV": 3.17, "density_g_per_cm3": 4.04, "volume_Å3_per_atom": 17.08, "magnetic_order": "none", "formation_energy_with_spin_orbit_eV_per_atom": -1.408, "band_gap_with_spin_orbit_eV": 3.14, "least_direct_gap_with_spin_orbit_eV": 3.21, "dimensions_of_bonding": 1, "is_polar": false, "nearest_neighbours_Å": {"N–N": 1.09, "Bi–F": 1.96}, "neighbours": {"Bi": "6 F (4 at 1.96 and 2 at 2.14 Å) [BiF₆ octahedron]", "N": "1 N at 1.09 Å", "F1": "2 Bi at 2.14 Å (180° apart)", "F2": "1 Bi at 1.96 Å"}, "lowest_mixture_of_other_formulas": [{"formula": "BiF3", "space_group": "Pnma", "share_of_atoms": 0.5, "formation_energy_eV_per_atom": -2.671, "structure_is_from": "the Materials Project"}, {"formula": "NF3", "space_group": "Pnma", "share_of_atoms": 0.333, "formation_energy_eV_per_atom": -0.573, "structure_is_from": "Alexandria"}, {"formula": "N2", "space_group": "P4_2/mnm", "share_of_atoms": 0.167, "formation_energy_eV_per_atom": -0.047, "structure_is_from": "the Materials Project"}], "energy_above_that_mixture_meV_per_atom": 62}, "notes_on_the_results": {"notes": ["DFT reaches this structure both by itself and after a learned potential has taken the relaxation's first steps. No distortion of lower symmetry was looked for, except any that an order of spins or orbitals brings, so the crystal may be unstable against one.", "The crystal's relaxation began in space group P-1 with 8 atoms in the primitive cell, and ended within 0.03 Å of the higher symmetry of space group Immm.", "Through its 6 F, Bi shares corners with 2 Bi (Bi–F–Bi 180°). That count leaves out N.", "The strongest bonds, judged by their lengths, form chains and separate N₂ groups, and the shortest contact between those is F–F at 2.81 Å. That joins two of one kind of part, and not parts of different kinds.", "No moments survive from a start with parallel spins.", "The band gap is indirect, from a point near k = (0.23, 0.5, 0.44) to Γ. The least direct gap lies at Γ. Here k is in the reciprocal axes of the conventional cell.", "Spin–orbit coupling narrows the gap in r²SCAN+rVV10 little, if at all. In our tests on such compounds of Pb, Bi or Po, that gap was typically 20 to 30% narrower than HSE06's, which may itself be too wide."]}, "run_times": {"relaxation_and_ground_state": ["The learned potential PET-MAD, first guess at the structure, which DFT may not use (8 atoms): 19 s on 4 vCPUs (AMD EPYC).", "r²SCAN+rVV10 single point, 3 runs (8 atoms): from 6 s (45 k-points) to 13 s (72 k-points, spin-polarised) on 4 vCPUs (AMD EPYC), summing to 31 s.", "r²SCAN+rVV10 relaxation, 4 runs (8 atoms): from 8 s (45 k-points, 9 steps) to 9 s (48 k-points, 6 steps) on 16 vCPUs (AMD EPYC), summing to 34 s.", "r²SCAN+rVV10 relaxation (8 atoms, 72 k-points, 2 steps): 9 s on 4 vCPUs (AMD EPYC).", "r²SCAN+rVV10 single point with band energies, 2 runs (8 atoms, 72 k-points): 6 s (bands at 33 k-points) and 13 s (bands at 107 k-points) on 4 vCPUs (AMD EPYC).", "r²SCAN+rVV10+SOC single point with band energies (8 atoms, 45 k-points, bands at 12 k-points): 6 s on 16 vCPUs (AMD EPYC).", "Together these used 16 vCPU-minutes."]}}